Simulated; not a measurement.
{"formula": "TiVO3", "space_group": "R3c", "property": "magnetic ordering temperature, exchange couplings and magnons", "method": {"name": "r²SCAN linear response, with a classical Monte Carlo", "program": "The DFT code and UppASD 6.0.2"}, "notes": ["The spins are turned slightly, with all the electrons free to relax, and the energy is mapped on E = −Σ J e·e over pairs of unit vectors, so a positive J favours parallel spins.", "The magnons are from linear spin-wave theory without anisotropy.", "The response leaves out the U with which the crystal was relaxed.", "The Curie–Weiss temperature is much rougher than an ordering temperature, and can have the wrong sign where couplings compete.", "A coupling's neighbours are the number of such pairs that an atom of its first site has, on average.", "With the same couplings, quantum spins S would have mean-field and Curie–Weiss temperatures (S + 1)/S times as large as these classical ones.", "The remaining notes are on the crystal's structure and ground state.", "In our tests on oxides, the gap in r²SCAN with a U missed measured ones by 0.5 eV on average, and was about as often too wide as too narrow.", "r²SCAN+U can choose the wrong magnetic order, or give one to a crystal that really has none."], "caution": "The crystal's structure or ground state is in some doubt; see the notes after the results.", "values": {"neel_temperature_K": 204, "mean_field_temperature_K": 291, "curie_weiss_temperature_K": -308, "model_keeps_the_order": true, "magnon_bandwidth_meV": 58, "fastest_magnon_speed_km_per_s": 18, "mean_spins_with_what_they_induce_μB": {"V": 2.63}, "chief_couplings": [{"pair": "V–V", "distance_Å": 3.74, "neighbours": 6, "spins": "opposed", "J_meV": -13.1}, {"pair": "V–V", "distance_Å": 5.08, "neighbours": 6, "spins": "parallel", "J_meV": 0.43}, {"pair": "V–V", "distance_Å": 5.5, "neighbours": 6, "spins": "parallel", "J_meV": -0.6}]}, "structure": {"cell": {"a": 5.079, "c": 13.973}, "sites": [["Ti", "6a", 0, 0, 0], ["V", "6a", 0, 0, 0.2003], ["O", "18b", 0.0122, 0.3689, 0.2685]], "relaxed_in": "r²SCAN+U (U = 1.4 eV on Ti and 1 eV on V)", "starting_structure": "a calculated one from the Materials Project"}, "ground_state": {"method": "r²SCAN+U", "program": "dft", "energy_above_hull_meV_per_atom": 16, "magnetic_order": "antiferromagnetic"}, "notes_on_the_results": {"notes": ["In this calculation it is an insulator.", "All of one atom's couplings add up to: V +75.3 meV. In such a sum each counts as positive where it favours this order. The model fades them out between 7 and 14 Å, and each sum is of the faded ones, though the chief couplings are given whole. In the model, parallel spins lie 77 meV per spin above this order, with the structure held.", "In the model this order is stable against every small turn, so no spiral, canting or other order lies lower.", "The response is on a k-mesh of 320 points, with a smearing of 0.05 eV.", "The remaining notes are on the crystal's structure and ground state.", "The crystal lies 16 meV per atom above another structure of this formula, one from the Materials Project in space group R-3."]}, "run_times": {"this_property": ["r²SCAN single point (10 atoms, 162 k-points, spin-polarised, light settings): 12 s on 4 vCPUs (AMD EPYC).", "r²SCAN single point with exchange couplings (10 atoms, 320 k-points, spin-polarised): 11 min on 4 vCPUs (Intel Xeon).", "UppASD, classical Heisenberg Monte Carlo temperature scan with the model's ground state and spin waves (2 spins and 226 couplings per cell, supercells of some thousands of spins): 2.4 min on 2 vCPUs (AMD EPYC).", "Together these used 48 vCPU-minutes."]}}